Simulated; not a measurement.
{"formula": "C19H15BiO4S", "space_group": "P-1", "property": "orbital make-up of the electronic states", "method": {"name": "r²SCAN+rVV10, with Löwdin's projections of the states", "program": "our DFT code", "known_error": "In our tests on 61 crystals, our DFT code and VASP agreed within 0.05 eV on a centre and 1 point on a share nine times in ten, but another choice of orbitals often changes a share by 10 to 60% of itself, and typically moves a centre by 0.1 eV, or by 0.3 for an early metal's d and 0.7 for a metal's p."}, "notes": ["Our DFT code projects the states on free atoms' orbitals, made orthogonal by Löwdin's method, and our own script averages over energy, so counts and shares are approximate.", "A shell's centre is the mean energy of the middle 80% of its filled states, over all its element's atoms, and its marks are the means around their 10% and 90% points. Its count includes its share of the bonds, so a formally empty shell has one too.", "Energies are from the valence-band top, and states are counted down to −12 eV, or −17 for Bi 6s. A shell may have gaps between its marks, so its centre is a mean and needn't be a level. Weight in a distant band can pull a mark far out, and the centre too.", "The shares of the highest filled and the lowest empty state are means over any states that are degenerate with them. Those within 0.3 eV can differ, since a flatter band nearby can outweigh that state.", "The rest of the states lies in shells that aren't named, such as most elements' outer s, or in no orbital, as between the atoms.", "These states are calculated without spin–orbit coupling, which would split Bi 6p.", "The remaining notes are on the crystal's structure and ground state.", "In a crystal of molecules, the gap in r²SCAN+rVV10 was typically 35 to 45% narrower than by G₀W₀ in our tests."], "caution": "Some of these results are doubtful; see the notes after them.", "structure": {"cell": {"a": 8.464, "b": 10.389, "c": 11.261, "alpha": 96.86, "beta": 109.83, "gamma": 110.26}, "sites": [["H", "2i", 0.0313, 0.36, 0.0544], ["H", "2i", 0.0626, 0.9023, 0.7114], ["H", "2i", 0.0631, 0.1454, 0.0006], ["H", "2i", 0.0934, 0.6322, 0.8466], ["H", "2i", 0.1333, 0.8003, 0.9405], ["H", "2i", 0.226, 0.9033, 0.3269], ["H", "2i", 0.2299, 0.6433, 0.1114], ["H", "2i", 0.2741, 0.0386, -0.0203], ["H", "2i", 0.2898, 0.3209, 0.9585], ["H", "2i", 0.3142, 0.1116, 0.7113], ["H", "2i", 0.3599, 0.5935, 0.3203], ["H", "2i", 0.3976, 0.1153, 0.5218], ["H", "2i", 0.4038, 0.6872, 0.9687], ["H", "2i", 0.3984, 0.7949, 0.6052], ["H", "2i", 0.4561, 0.9331, 0.8222], ["C", "2i", 0.001, 0.7804, 0.5206], ["C", "2i", 0.0302, 0.6926, 0.8837], ["C", "2i", 0.0527, 0.7864, 0.4154], ["C", "2i", 0.0979, 0.9003, 0.6273], ["C", "2i", 0.1809, 0.1587, 0.0869], ["C", "2i", 0.1924, 0.904, 0.4118], ["C", "2i", 0.2155, 0.2377, 0.2081], ["C", "2i", 0.2399, 0.0193, 0.6271], ["C", "2i", 0.288, 0.0215, 0.5207], ["C", "2i", 0.2989, 0.3706, 0.7802], ["C", "2i", 0.2996, 0.097, 0.0756], ["C", "2i", 0.3677, 0.2552, 0.3218], ["C", "2i", 0.3676, 0.3397, 0.8986], ["C", "2i", 0.3632, 0.6387, 0.1404], ["C", "2i", 0.3916, 0.397, 0.6983], ["C", "2i", 0.4369, 0.6089, 0.2595], ["C", "2i", 0.4507, 0.114, 0.1857], ["C", "2i", 0.4601, 0.664, 0.0613], ["C", "2i", 0.4842, 0.1922, 0.308], ["Bi", "2i", 0.2383, 0.4278, 0.4991], ["O", "2i", -0.0006, 0.6463, 0.1821], ["O", "2i", 0.0903, 0.4874, 0.663], ["O", "2i", 0.1096, 0.3042, 0.2292], ["O", "2i", 0.4034, 0.3317, 0.4391], ["S", "2i", 0.0753, 0.3656, 0.7199]], "relaxed_in": "r²SCAN+rVV10", "starting_structure": "a measured one from the Crystallography Open Database"}, "values": {"filled_shells": {"H 1s": {"electrons_per_atom": 0.7, "centre_eV": -6.15, "lower_mark_eV": -10.0, "upper_mark_eV": -3.5}, "C 2p": {"electrons_per_atom": 2.8, "centre_eV": -5.11, "lower_mark_eV": -9.7, "upper_mark_eV": -1.5}, "Bi 6s": {"electrons_per_atom": 1.8, "centre_eV": -9.33, "lower_mark_eV": -12.0, "upper_mark_eV": -2.7}, "Bi 6p": {"electrons_per_atom": 1.9, "centre_eV": -3.08, "lower_mark_eV": -7.3, "upper_mark_eV": -1.3}, "O 2p": {"electrons_per_atom": 4.6, "centre_eV": -4.64, "lower_mark_eV": -8.2, "upper_mark_eV": -1.9}, "S 3p": {"electrons_per_atom": 1.7, "centre_eV": -8.03, "lower_mark_eV": -11.0, "upper_mark_eV": -5.0}}, "shares_within_0.3_eV_of_the_valence_band_top_percent": {"C 2p": 64, "O 2p": 32, "H 1s": 1, "Bi 6p": 1, "Bi 6s": 1, "the rest": 2}, "shares_within_0.3_eV_of_the_conduction_band_bottom_percent": {"C 2p": 79, "S 3p": 5, "O 2p": 4, "Bi 6p": 2, "the rest": 10}, "shares_of_the_highest_filled_state_percent": {"C 2p": 64, "O 2p": 33, "H 1s": 1, "the rest": 2}, "shares_of_the_lowest_empty_state_percent": {"C 2p": 79, "O 2p": 4, "S 3p": 4, "Bi 6p": 3, "Bi 6s": 1, "the rest": 9}}, "ground_state": {"method": "r²SCAN+rVV10", "program": "our DFT code", "energy_above_hull_meV_per_atom": 280, "magnetic_order": "none"}, "notes_on_the_results": {"notes": ["What a shell has below the lowest energy that is counted, as in the 2s bands of N, O and F, is left out, so its count can be short. That limit may run through a band here, so the marks and centres of H 1s and S 3p may depend on it.", "The remaining notes are on the crystal's structure and ground state.", "Its volume ends 6% smaller than in the measured structure from which it began. The calculation leaves out thermal and zero-point expansion."]}, "run_times": {"this_property": ["Our DFT code, r²SCAN+rVV10 single point with density of states (80 atoms, 36 k-points, 288-point k-mesh for the density of states): 6.5 min on 16 vCPUs (Intel Xeon)."]}}